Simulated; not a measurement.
{"formula": "Cs3Ho2Br9", "space_group": "R-3c", "property": "infrared spectrum", "method": {"name": "r²SCAN+rVV10, from the harmonic vibrations at Γ and the Born charges, with the response to a field in r²SCAN", "program": "our DFT code", "known_error": "In our tests of r²SCAN on 200 measured infrared and Raman lines of 41 crystals, half of the frequencies were within 1.6% and nine in ten within 7%, soft ones worst, but no intensity was compared with a measurement; none of those tests used our PAW files with 4f in the core."}, "notes": ["By symmetry, the optical modes are 6A1g + 14Eg, seen in Raman spectra alone; 7A2u + 13Eu, seen in infrared spectra alone; and 6A1u + 8A2g, seen in neither.", "Only a few kinds of bond are examined in naming a mode's motion, so it may also stretch others.", "The lines are at their harmonic, transverse frequencies. Stability away from Γ wasn't calculated. Intensities are areas, averaged over directions and for a mole of the formula as it's written. A relative one has the largest as 100, and is null where symmetry forbids the line. Brackets give the direction of the field that is absorbed. Only the main shares of the kinetic energy are given.", "The remaining notes are on the crystal's structure and ground state.", "Ho is calculated as trivalent, with its 4f electrons held in the core, so their moment and levels are left out. Its PAW file is pslibrary's, regenerated with an added f projector that was set by agreement with VASP.", "The gap in r²SCAN+rVV10 is usually too narrow, but the 4f levels that are left out, above all Pr's and Tb's, can really lie inside a wide gap, and make the real one narrower still."], "structure": {"cell": {"a": 13.473, "c": 19.093}, "sites": [["Cs", "18e", 0.3381, 0, 0.25], ["Ho", "12c", 0, 0, 0.1496], ["Br", "18e", 0.8411, 0, 0.25], ["Br", "36f", 0.0061, 0.1794, 0.4154]], "relaxed_in": "r²SCAN+rVV10", "starting_structure": "a measured one from the Crystallography Open Database"}, "values": {"infrared_active_lines": 20, "strongest_line_cm-1": 189, "its_intensity_km_per_mol": 338, "total_intensity_km_per_mol": 1026, "highest_polar_longitudinal_frequency_cm-1": 210, "lines": [{"frequency_cm-1": 25, "symmetry": "A2g", "relative_intensity": null, "raman_active": false, "kinetic_energy": "Br 95%", "motion": "turns Ho₂Br₉ groups"}, {"frequency_cm-1": 30, "symmetry": "A2g", "relative_intensity": null, "raman_active": false, "kinetic_energy": "Br 49%, Ho 38%", "motion": "shifts Ho₂Br₉ groups"}, {"frequency_cm-1": 33, "symmetry": "Eg", "relative_intensity": null, "raman_active": true, "kinetic_energy": "Br 49%, Cs 30%, Ho 21%"}, {"frequency_cm-1": 39, "symmetry": "Eg", "relative_intensity": null, "raman_active": true, "kinetic_energy": "Cs 67%, Br 25%"}, {"frequency_cm-1": 39, "symmetry": "A2u (∥ c)", "relative_intensity": 0, "raman_active": false, "kinetic_energy": "Cs 51%, Br 49%"}, {"frequency_cm-1": 39, "symmetry": "Eu (⊥ c)", "relative_intensity": 0, "raman_active": false, "kinetic_energy": "Br 48%, Cs 37%, Ho 15%", "motion": "turns Ho₂Br₉ groups"}, {"frequency_cm-1": 40, "symmetry": "A1g", "relative_intensity": null, "raman_active": true, "kinetic_energy": "Cs 90%"}, {"frequency_cm-1": 42, "symmetry": "Eu (⊥ c)", "relative_intensity": 2, "raman_active": false, "kinetic_energy": "Cs 91%"}, {"frequency_cm-1": 44, "symmetry": "A2g", "relative_intensity": null, "raman_active": false, "kinetic_energy": "Cs 90%"}, {"frequency_cm-1": 45, "symmetry": "Eg", "relative_intensity": null, "raman_active": true, "kinetic_energy": "Cs 91%"}, {"frequency_cm-1": 46, "symmetry": "A2u (∥ c)", "relative_intensity": 5, "raman_active": false, "kinetic_energy": "Cs 55%, Br 26%, Ho 19%"}, {"frequency_cm-1": 48, "symmetry": "Eg", "relative_intensity": null, "raman_active": true, "kinetic_energy": "Br 54%, Cs 24%, Ho 23%"}, {"frequency_cm-1": 48, "symmetry": "A1u", "relative_intensity": null, "raman_active": false, "kinetic_energy": "Cs 92%"}, {"frequency_cm-1": 49, "symmetry": "Eg", "relative_intensity": null, "raman_active": true, "kinetic_energy": "Br 63%, Cs 35%", "motion": "bends Ho₂Br₉ groups"}, {"frequency_cm-1": 50, "symmetry": "Eu (⊥ c)", "relative_intensity": 5, "raman_active": false, "kinetic_energy": "Cs 52%, Br 45%"}, {"frequency_cm-1": 52, "symmetry": "A2g", "relative_intensity": null, "raman_active": false, "kinetic_energy": "Cs 80%, Br 19%"}, {"frequency_cm-1": 52, "symmetry": "Eu (⊥ c)", "relative_intensity": 33, "raman_active": false, "kinetic_energy": "Cs 67%, Br 29%"}, {"frequency_cm-1": 53, "symmetry": "A2u (∥ c)", "relative_intensity": 4, "raman_active": false, "kinetic_energy": "Cs 50%, Br 49%"}, {"frequency_cm-1": 56, "symmetry": "Eg", "relative_intensity": null, "raman_active": true, "kinetic_energy": "Br 58%, Cs 35%"}, {"frequency_cm-1": 56, "symmetry": "A1g", "relative_intensity": null, "raman_active": true, "kinetic_energy": "Br 92%", "motion": "bends Ho₂Br₉ groups"}, {"frequency_cm-1": 58, "symmetry": "Eu (⊥ c)", "relative_intensity": 2, "raman_active": false, "kinetic_energy": "Br 87%", "motion": "bends Ho₂Br₉ groups"}, {"frequency_cm-1": 58, "symmetry": "A2u (∥ c)", "relative_intensity": 0, "raman_active": false, "kinetic_energy": "Br 94%", "motion": "bends Ho₂Br₉ groups"}, {"frequency_cm-1": 59, "symmetry": "A1u", "relative_intensity": null, "raman_active": false, "kinetic_energy": "Br 94%", "motion": "bends Ho₂Br₉ groups"}, {"frequency_cm-1": 59, "symmetry": "Eg", "relative_intensity": null, "raman_active": true, "kinetic_energy": "Br 84%", "motion": "bends Ho₂Br₉ groups"}, {"frequency_cm-1": 64, "symmetry": "A2g", "relative_intensity": null, "raman_active": false, "kinetic_energy": "Br 91%", "motion": "bends Ho₂Br₉ groups"}, {"frequency_cm-1": 64, "symmetry": "A1u", "relative_intensity": null, "raman_active": false, "kinetic_energy": "Br 92%", "motion": "bends Ho₂Br₉ groups"}, {"frequency_cm-1": 68, "symmetry": "Eu (⊥ c)", "relative_intensity": 0, "raman_active": false, "kinetic_energy": "Br 50%, Ho 40%", "motion": "bends Ho₂Br₉ groups"}, {"frequency_cm-1": 68, "symmetry": "A2u (∥ c)", "relative_intensity": 15, "raman_active": false, "kinetic_energy": "Br 78%", "motion": "bends Ho₂Br₉ groups"}, {"frequency_cm-1": 71, "symmetry": "Eg", "relative_intensity": null, "raman_active": true, "kinetic_energy": "Br 68%, Ho 28%", "motion": "bends Ho₂Br₉ groups"}, {"frequency_cm-1": 73, "symmetry": "Eu (⊥ c)", "relative_intensity": 0, "raman_active": false, "kinetic_energy": "Br 93%", "motion": "bends Ho₂Br₉ groups"}, {"frequency_cm-1": 75, "symmetry": "Eg", "relative_intensity": null, "raman_active": true, "kinetic_energy": "Br 85%", "motion": "bends Ho₂Br₉ groups"}, {"frequency_cm-1": 76, "symmetry": "A1g", "relative_intensity": null, "raman_active": true, "kinetic_energy": "Br 84%", "motion": "bends Ho₂Br₉ groups"}, {"frequency_cm-1": 77, "symmetry": "Eu (⊥ c)", "relative_intensity": 6, "raman_active": false, "kinetic_energy": "Br 92%", "motion": "bends Ho₂Br₉ groups"}, {"frequency_cm-1": 84, "symmetry": "A2g", "relative_intensity": null, "raman_active": false, "kinetic_energy": "Br 89%", "motion": "bends Ho₂Br₉ groups"}, {"frequency_cm-1": 92, "symmetry": "A1u", "relative_intensity": null, "raman_active": false, "kinetic_energy": "Ho 56%, Br 44%", "motion": "bends Ho₂Br₉ groups"}, {"frequency_cm-1": 92, "symmetry": "A1g", "relative_intensity": null, "raman_active": true, "kinetic_energy": "Br 57%, Ho 43%", "motion": "bends Ho₂Br₉ groups"}, {"frequency_cm-1": 94, "symmetry": "Eg", "relative_intensity": null, "raman_active": true, "kinetic_energy": "Br 87%", "motion": "bends Ho₂Br₉ groups"}, {"frequency_cm-1": 94, "symmetry": "Eu (⊥ c)", "relative_intensity": 6, "raman_active": false, "kinetic_energy": "Br 86%", "motion": "bends Ho₂Br₉ groups"}, {"frequency_cm-1": 117, "symmetry": "Eu (⊥ c)", "relative_intensity": 0, "raman_active": false, "kinetic_energy": "Br 98%", "motion": "stretches Ho–Br antisymmetrically"}, {"frequency_cm-1": 118, "symmetry": "Eg", "relative_intensity": null, "raman_active": true, "kinetic_energy": "Br 98%", "motion": "stretches Ho–Br antisymmetrically"}, {"frequency_cm-1": 135, "symmetry": "Eg", "relative_intensity": null, "raman_active": true, "kinetic_energy": "Br 97%", "motion": "stretches Ho–Br"}, {"frequency_cm-1": 138, "symmetry": "Eu (⊥ c)", "relative_intensity": 9, "raman_active": false, "kinetic_energy": "Br 93%", "motion": "stretches Ho–Br"}, {"frequency_cm-1": 140, "symmetry": "A2u (∥ c)", "relative_intensity": 54, "raman_active": false, "kinetic_energy": "Br 66%, Ho 34%", "motion": "stretches Ho–Br"}, {"frequency_cm-1": 145, "symmetry": "A2g", "relative_intensity": null, "raman_active": false, "kinetic_energy": "Br 65%, Ho 34%", "motion": "stretches Ho–Br"}, {"frequency_cm-1": 162, "symmetry": "A1u", "relative_intensity": null, "raman_active": false, "kinetic_energy": "Br 93%", "motion": "stretches Ho–Br symmetrically"}, {"frequency_cm-1": 164, "symmetry": "A1g", "relative_intensity": null, "raman_active": true, "kinetic_energy": "Br 85%, Ho 15%", "motion": "stretches Ho–Br symmetrically"}, {"frequency_cm-1": 177, "symmetry": "A2u (∥ c)", "relative_intensity": 30, "raman_active": false, "kinetic_energy": "Br 89%", "motion": "stretches Ho–Br symmetrically"}, {"frequency_cm-1": 179, "symmetry": "A2g", "relative_intensity": null, "raman_active": false, "kinetic_energy": "Br 87%", "motion": "stretches Ho–Br symmetrically"}, {"frequency_cm-1": 184, "symmetry": "Eg", "relative_intensity": null, "raman_active": true, "kinetic_energy": "Br 63%, Ho 37%", "motion": "stretches Ho–Br antisymmetrically"}, {"frequency_cm-1": 189, "symmetry": "Eu (⊥ c)", "relative_intensity": 100, "raman_active": false, "kinetic_energy": "Br 58%, Ho 42%", "motion": "stretches Ho–Br antisymmetrically"}, {"frequency_cm-1": 193, "symmetry": "A1g", "relative_intensity": null, "raman_active": true, "kinetic_energy": "Br 74%, Ho 26%", "motion": "stretches Ho–Br symmetrically"}, {"frequency_cm-1": 194, "symmetry": "Eu (⊥ c)", "relative_intensity": 33, "raman_active": false, "kinetic_energy": "Br 67%, Ho 33%", "motion": "stretches Ho–Br antisymmetrically"}, {"frequency_cm-1": 197, "symmetry": "Eg", "relative_intensity": null, "raman_active": true, "kinetic_energy": "Br 60%, Ho 40%", "motion": "stretches Ho–Br antisymmetrically"}, {"frequency_cm-1": 198, "symmetry": "A1u", "relative_intensity": null, "raman_active": false, "kinetic_energy": "Br 70%, Ho 30%", "motion": "stretches Ho–Br symmetrically"}]}, "ground_state": {"method": "r²SCAN+rVV10", "program": "our DFT code", "energy_above_hull_meV_per_atom": 0, "magnetic_order_without_4f_moments": "none"}, "notes_on_the_results": {"notes": ["The Born charges, as means over directions and each element's atoms, are 1.38 for Cs, 3.22 for Ho and −1.17 for Br. A line's dipole needn't follow from the mean Born charges, since their principal values run from −1.93 to −0.70 for Br."]}, "run_times": {"this_property": ["Our DFT code, r²SCAN+rVV10 finite-difference Γ-point phonons with their ground state (28 atoms, 3×3×3 k-mesh): 20 min on 16 vCPUs (AMD EPYC).", "Our DFT code, r²SCAN DFPT permittivity and Born charges with their ground state (28 atoms, 3×3×3 k-mesh): 4.1 min on 16 vCPUs (AMD EPYC).", "Together these used 6.4 vCPU-hours."]}}